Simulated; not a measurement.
{"title": "Diffusion of B through Nb₂N, as an interstitial", "series": ["B in conducting nitrides, between the sites", "Light impurities in Nb₂N, between the sites"], "method": "Plane-wave PAW DFT in VASP 6.6.1, in a neutral periodic cell of the ideal crystal, of fixed size, with no spin–orbit coupling. The supercells have no spin, though PBEsol tested the guest's main structures for a moment. The learned potentials PET-OMat-S 1.0 and PET-MAD-S 1.6 proposed structures and shaped the optimiser's steps, and give none of the values. r²SCAN relaxed them with quicker settings: a coarse 2×2×2 k-mesh, a smearing of 0.2 eV, a cutoff of 400 eV, and softer PAW datasets, some with fewer semicore shells. Those also gave the guest's force constants, by central differences with the host held still. Its final energies are single points at 500 eV, with the recommended or harder datasets, on a 5×5×5 mesh in the coarse mesh's density (Harris's energy), extrapolated from a smearing of 0.1 eV to none. For those each structure was given any symmetry that it had within 0.1 Å, and stretched to those datasets' lattice, which was relaxed at 800 eV. r²SCAN+rVV10, PBEsol and RPBE gave single points at those structures on the coarse mesh, stretched to each one's own lattice (for r²SCAN+rVV10 only to first order, by the pressure), and take r²SCAN's correction for the mesh and its force constants. Each relaxed its own gases and elements.", "search": "Between them the potentials found 38 forms and tried 143 paths. r²SCAN's runs on those that could matter numbered 58 for single points, 7 for relaxations and 8 for searches for saddles. Each new saddle that converged was followed down to its ends. Twenty random cases were searched again, harder and from another seed but with the same potentials. They gave no path that was over 0.02 eV (1%) lower. The guest may push out a host atom that stays near, but the crystal has no other defect. In a real film, grain boundaries are often much faster than the lattice.", "definitions": "A migration barrier is the highest saddle of the lowest path found on which the guest can travel without end in those directions, over its lowest form. Directions are on the conventional cell's three axes. The diffusivity is a lone interstitial's, from harmonic transition-state theory for each hop found, summed over the crystal's network of them. It counts only the guest's own vibrations, and leaves out the host's, tunnelling, recrossing, expansion, melting and changes of phase. The theory fails where a barrier is under a few kT, and an error of 0.1 eV is 0.75 decades at 400 °C. The activation energy and D₀ are those of the tangent to ln D against 1/kT. The permeability is the interstitials' steady flux times a film's thickness, with 1 bar of each named gas on one side and no guest on the other. It assumes a dilute solution, surfaces in equilibrium with the gases, and that no compound of the guest forms, so under a reactive gas it's only a coefficient, to be scaled down to the guest's real activity. A relaxation volume is the defect's swelling of the crystal at a fixed shape: the rise in the cell's pressure times its volume, over the bulk modulus for an even scaling of the perfect crystal. A free crystal's can differ much where the crystal is anisotropic or its atoms shift under pressure, and a small one even in sign. The strain energy is roughly what the even swelling would release, and hasn't been taken off.", "known_errors": "The main method was set against measurements of B, C, N or O in compounds: 1 of its activation energies was off by 8% (0.17 eV too high). That had too few cases for a verdict. Any other quantity here is unchecked. In tests, a still finer mesh moved barriers by up to 0.04 eV (3%) in eight cases, harder datasets at 600 eV by up to 0.01 eV (1%) in six, and a self-consistent density by as much in five. The fine mesh's own correction can be 0.2 eV (about 10%), so the path that the coarse one chose may not be quite the lowest. The cell's size wasn't tested. Relaxation volumes come from the coarse mesh, and were up to 12% off for five interstitials, and probably about 20% for copper's vacancy, though one doubtful test gave 50%. A hop that seemed to lie well under the highest had only one single point, which can miss its top.", "doubts": ["Some of these results are doubtful; see the notes after them."], "host": {"name": "Nb₂N", "structure": "ε-Fe₂N type, a hexagonal metal with half its octahedral holes filled", "space_group": "P-31m (162)", "r²SCAN lattice constants, Å": [5.302, 5.302, 4.974], "r²SCAN bulk modulus, under a uniform stretch with no relaxation, GPa": 272, "supercell": "108 sites, about 12 Å or more from their images", "formation energy, eV per atom": {"r²SCAN": -1.06, "r²SCAN+rVV10": -1.11, "PBEsol": -1.08, "RPBE": -0.82}, "r²SCAN mean Bader charges, e": {"Nb": 0.87, "N": -1.75}}, "traps": "In r²SCAN, the N vacancy binds this guest by 1.98 eV. Such traps lower the effective diffusivity, but not the steady permeation by interstitials.", "values": {"migration barrier within the (0 0 1) plane, eV": {"static": {"r²SCAN": 2.77, "r²SCAN+rVV10": 2.78, "PBEsol": 2.75, "RPBE": 2.66}, "with zero-point energies": {"r²SCAN": 2.74, "r²SCAN+rVV10": 2.74, "PBEsol": 2.71, "RPBE": 2.62}}, "migration barrier in all three dimensions, eV": {"static": {"r²SCAN": 3.16, "r²SCAN+rVV10": 3.22, "PBEsol": 3.29, "RPBE": 2.96}, "with zero-point energies": {"r²SCAN": 3.15, "r²SCAN+rVV10": 3.2, "PBEsol": 3.28, "RPBE": 2.94}}, "agreement": "r²SCAN, r²SCAN+rVV10, PBEsol and RPBE put the lowest static barrier from 2.66 to 2.78 eV, a spread of 4% of r²SCAN's value.", "diffusivity in the fastest direction": {"direction, in r²SCAN at 400 °C": "within the (0 0 1) plane", "log₁₀ D, with D in m²/s": {"100 °C": {"r²SCAN": -44.1, "r²SCAN+rVV10": -44.2, "PBEsol": -43.6, "RPBE": -42.5}, "400 °C": {"r²SCAN": -27.5, "r²SCAN+rVV10": -27.6, "PBEsol": -27.2, "RPBE": -26.6}, "800 °C": {"r²SCAN": -19.8, "r²SCAN+rVV10": -19.9, "PBEsol": -19.6, "RPBE": -19.3}}, "activation energy at 400 °C, eV": {"r²SCAN": 2.76, "r²SCAN+rVV10": 2.77, "PBEsol": 2.72, "RPBE": 2.64}, "log₁₀ D₀ at 400 °C, with D₀ in m²/s": {"r²SCAN": -6.9, "r²SCAN+rVV10": -6.9, "PBEsol": -6.9, "RPBE": -6.9}}, "diffusivity in the slowest direction": {"direction, in r²SCAN at 400 °C": "along [0 0 1]", "log₁₀ D, with D in m²/s": {"100 °C": {"r²SCAN": -49.5, "r²SCAN+rVV10": -50.3, "PBEsol": -51.1, "RPBE": -46.8}, "400 °C": {"r²SCAN": -30.7, "r²SCAN+rVV10": -31.1, "PBEsol": -31.6, "RPBE": -29.2}, "800 °C": {"r²SCAN": -22.0, "r²SCAN+rVV10": -22.3, "PBEsol": -22.6, "RPBE": -21.1}}, "activation energy at 400 °C, eV": {"r²SCAN": 3.12, "r²SCAN+rVV10": 3.17, "PBEsol": 3.24, "RPBE": 2.91}, "log₁₀ D₀ at 400 °C, with D₀ in m²/s": {"r²SCAN": -7.4, "r²SCAN+rVV10": -7.4, "PBEsol": -7.4, "RPBE": -7.4}}, "log₁₀ of the permeability in the fastest direction, in atoms m⁻¹ s⁻¹": {"under B₂H₆ and H₂": {"100 °C": {"r²SCAN": -8.8, "r²SCAN+rVV10": -7.6, "PBEsol": -9.2, "RPBE": -8.8}, "400 °C": {"r²SCAN": 7.3, "r²SCAN+rVV10": 8.0, "PBEsol": 7.0, "RPBE": 7.3}, "800 °C": {"r²SCAN": 14.9, "r²SCAN+rVV10": 15.3, "PBEsol": 14.7, "RPBE": 14.8}}}}, "the lowest form, in r²SCAN": {"form": "The guest is on a site of N, 0.15 Å from its centre. An atom of N (2.7 Å from the guest) lies off the sites, or shares one.", "guest's nearest atoms' distances, Å": {"Nb": [2.18, 2.18, 2.18, 2.25, 2.25, 2.25], "N": [2.66]}, "guest's Bader charge, e": -1.53, "guest's Bader volume, Å³": 10.8, "quanta of the guest's vibrations, meV": [82, 82, 86], "relaxation volume, Å³": 6.2, "strain energy of the fixed cell, eV": 0.02, "atoms around the guest (x y z from it, Å)": "Nb 1.83 -0.07 -1.19; Nb -0.85 1.62 -1.19; Nb -0.98 -1.54 -1.19; Nb 0.85 1.56 1.38; Nb -1.77 -0.04 1.38; Nb 0.92 -1.51 1.38; N 0.00 0.00 2.66; N 2.68 -1.56 0.14; N 0.01 3.10 0.14; N -2.69 -1.54 0.14"}, "the highest saddle for travel within the (0 0 1) plane, in r²SCAN": {"on a hop in which": "the guest moves 3.08 Å", "form": "The guest lies 1.52 Å from the nearest site, which is one of Nb.", "guest's nearest atoms' distances, Å": {"Nb": [2.01, 2.01, 2.53, 2.53, 2.53, 2.53]}, "guest's Bader charge, e": -1.11, "guest's Bader volume, Å³": 11.0, "quanta of the guest's vibrations across the path, meV": [60, 119], "relaxation volume, Å³": 7.0, "strain energy of the fixed cell, eV": 0.03, "atoms around the guest (x y z from it, Å)": "Nb 0.61 -1.06 1.59; Nb -0.61 1.06 -1.59; Nb -2.12 0.70 1.19; Nb -0.45 -2.18 -1.19; Nb 0.45 2.18 1.19; Nb 2.12 -0.70 -1.19; N 1.37 -2.38 0.03; N -1.37 2.38 -0.03; N 1.33 0.81 -2.58; N -1.33 -0.81 2.58; N 1.37 0.75 2.58; N -1.37 -0.75 -2.58; Nb 2.21 2.32 -1.26; Nb -2.21 -2.32 1.26; Nb -3.11 -0.75 -1.26; Nb 3.11 0.75 1.26"}, "the highest saddle for travel in all three dimensions, in r²SCAN": {"on a hop in which": "an atom of N moves 1.93 Å", "form": "The guest is on a site of N, 0.06 Å from its centre. Site with no atom of its own within 0.7 Å: N (3.1 Å from the guest). An atom of N (3.9 Å from the guest) lies off the sites, or shares one. An atom of N (4.2 Å from the guest) lies off the sites, or shares one.", "guest's nearest atoms' distances, Å": {"Nb": [2.2, 2.21, 2.22, 2.23, 2.25, 2.25]}, "guest's Bader charge, e": -1.65, "guest's Bader volume, Å³": 11.4, "quanta of the guest's vibrations, meV": [77, 81, 86], "relaxation volume, Å³": 11.0, "strain energy of the fixed cell, eV": 0.07, "atoms around the guest (x y z from it, Å)": "Nb -0.97 -1.55 -1.24; Nb 0.92 1.52 1.31; Nb 1.82 -0.12 -1.26; Nb -1.79 -0.06 1.33; Nb 0.94 -1.57 1.31; Nb -0.79 1.70 -1.24; N -2.68 -1.56 0.07; N 2.69 -1.59 0.06"}, "path": {"about": "These hops can be repeated without end, with any steps between forms that differ by under 0.35 Å, which are taken to have no barrier and aren't listed. Energies here are r²SCAN's with the quicker settings, which can be 0.1 eV or more off, over form A, which is the lowest. A form with no energy wasn't fully relaxed in DFT, and its shape may be a learned potential's. A is in none of these hops, so the barrier includes their forms' height over it, and reaching them from A may cost more.", "forms": {"A": {"energy, eV": 0.0, "form": "The guest is on a site of N, 0.15 Å from its centre. An atom of N (2.7 Å from the guest) lies off the sites, or shares one.", "guest's nearest atoms' distances, Å": {"Nb": [2.18, 2.18, 2.18, 2.25, 2.25, 2.25], "N": [2.66]}}, "B": {"energy, eV": 0.08, "form": "The guest lies 2.17 Å from the nearest site, which is one of Nb.", "guest's nearest atoms' distances, Å": {"Nb": [2.21, 2.21, 2.21, 2.21, 2.21, 2.21], "N": [2.65, 2.65]}}}, "hops": [{"from": "B", "to": "B", "in which": "the guest moves 3.08 Å", "top, eV": 2.73}]}, "notes_on_the_results": {"doubts": ["This crystal has empty places, and in the lowest interstitial at least one of its atoms has left its own site, which may take a high barrier. The values assume that such an atom stays near, though it may go off altogether and leave the guest with a vacancy. By the quicker settings, the guest in the undisturbed crystal lies about 0.1 eV higher, and would have a higher solution energy, a stronger binding to vacancies and perhaps a lower barrier, by up to that much.", "At a limiting saddle it's mostly the host's atoms that move, so its prefactor assumes a quantum of 20 meV for them.", "A hop for a further direction lies only a little under the highest by a single point, and its saddle wasn't converged, so that barrier might be higher."]}, "run_times": ["a perfect crystal, relaxed in r²SCAN in VASP, 4 runs (1 to 12 atoms): 56 to 1,319 s each on 32 vCPUs (AMD EPYC, Intel Xeon).", "a perfect crystal, relaxed in PBEsol in VASP, 3 runs (1 to 12 atoms): 43 to 867 s each on 32 vCPUs (AMD EPYC, Intel Xeon).", "a perfect crystal, relaxed in RPBE in VASP, 3 runs (1 to 12 atoms): 41 to 990 s each on 32 vCPUs (AMD EPYC).", "a perfect crystal, relaxed in r²SCAN+rVV10 in VASP, 3 runs (1 to 12 atoms): 102 to 2,214 s each on 32 vCPUs (AMD EPYC, Intel Xeon).", "a reference gas, relaxed in r²SCAN in VASP, with its vibrations, 3 runs (2 to 8 atoms): 197 to 926 s each on 16 vCPUs (AMD EPYC).", "a reference gas, relaxed in PBEsol in VASP, with its vibrations, 3 runs (2 to 8 atoms): 131 to 347 s each on 16 vCPUs (AMD EPYC).", "a reference gas, relaxed in RPBE in VASP, with its vibrations, 3 runs (2 to 8 atoms): 90 to 338 s each on 16 vCPUs (AMD EPYC).", "a reference gas, relaxed in r²SCAN+rVV10 in VASP, with its vibrations, 3 runs (2 to 8 atoms): 550 to 2,376 s each on 16 vCPUs (AMD EPYC).", "single points in r²SCAN and r²SCAN+rVV10 in VASP, with Bader charges by critic2, and r²SCAN's levels on the fine mesh, 9 runs (108 to 109 atoms): 4,765 to 20,948 s each on 32 vCPUs (AMD EPYC, Intel Xeon).", "a PBEsol single point in VASP, on the coarse mesh, 9 runs (108 to 109 atoms): 784 to 1,142 s each on 16 vCPUs (AMD EPYC, Intel Xeon).", "a RPBE single point in VASP, on the coarse mesh, 9 runs (108 to 109 atoms): 891 to 1,316 s each on 16 vCPUs (AMD EPYC, Intel Xeon).", "a search for forms and paths with the learned potential PET-OMat-S 1.0, which only proposes structures (109 atoms): 935 s on 8 vCPUs (Intel Xeon).", "a search for forms and paths with the learned potential PET-MAD-S 1.6, which only proposes structures (109 atoms): 1,765 s on 8 vCPUs (AMD EPYC).", "the choice of the next runs, with any further paths from the learned potential PET-OMat-S 1.0, 13 runs: 2 to 108 s each on 4 vCPUs (AMD EPYC, Intel Xeon).", "a r²SCAN single point in VASP, to screen a proposed structure, 58 runs (109 atoms): 549 to 1,960 s each on 16 vCPUs (AMD EPYC, Intel Xeon).", "a r²SCAN relaxation in VASP, with the guest's force constants, 7 runs (109 atoms): 2,079 to 3,527 s each on 32 vCPUs (AMD EPYC, Intel Xeon).", "a r²SCAN search for a saddle in VASP, with the guest's force constants and a descent to its ends, 8 runs (109 atoms): 1,526 to 11,977 s each on 32 vCPUs (AMD EPYC, Intel Xeon).", "PBEsol single points in VASP, with and without spin, 2 runs (109 atoms): 1,612 to 2,054 s each on 16 vCPUs (AMD EPYC, Intel Xeon)."]}